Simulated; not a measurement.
{"formula": "CuAuTe4", "space_group": "P2/c", "property": "orbital make-up of the electronic states", "method": {"name": "r²SCAN+rVV10, with Löwdin's projections of the states", "program": "our DFT code", "known_error": "In our tests on 61 crystals, our DFT code and VASP agreed within 0.05 eV on a centre and 1 point on a share nine times in ten, but another choice of orbitals often changes a share by 10 to 60% of itself, and typically moves a centre by 0.1 eV, or by 0.3 for an early metal's d and 0.7 for a metal's p."}, "notes": ["Our DFT code projects the states on free atoms' orbitals, made orthogonal by Löwdin's method, and our own script averages over energy, so counts and shares are approximate.", "A shell's centre is the mean energy of the middle 80% of its filled states, over all its element's atoms, and its marks are the means around their 10% and 90% points. Its count includes its share of the bonds, so a formally empty shell has one too.", "Energies are from the Fermi level, and states are counted down to −12 eV, or −17 for Te 5s and Te 5p. A shell may have gaps between its marks, so its centre is a mean and needn't be a level. Weight in a distant band can pull a mark far out, and the centre too.", "Densities of states are of both spins, and are converged to about 5%, except beside narrow peaks and in dips. Those at the Fermi level are averaged over about 0.1 eV, so beside a steep edge they take in its tail.", "The rest of the states lies in shells that aren't named, such as most elements' outer s, or in no orbital, as between the atoms. Most metals' empty p shells aren't projected on, so their neighbours' counts and shares take in part of that weight.", "These states are calculated without spin–orbit coupling, which would split Au 5d and Te 5p.", "The remaining notes are on the crystal's structure and ground state.", "r²SCAN+rVV10 puts Cu's and Ag's filled d levels too high, so such a compound's gap is typically 0.6 to 1.1 eV too narrow, and can close."], "values": {"filled_shells": {"Cu 3d": {"electrons_per_atom": 9.7, "centre_eV": -2.7, "lower_mark_eV": -3.7, "upper_mark_eV": -1.5}, "Au 5d": {"electrons_per_atom": 9.5, "centre_eV": -5.05, "lower_mark_eV": -6.1, "upper_mark_eV": -3.4}, "Te 5s": {"electrons_per_atom": 1.9, "centre_eV": -11.64, "lower_mark_eV": -13.1, "upper_mark_eV": -6.6}, "Te 5p": {"electrons_per_atom": 4.2, "centre_eV": -3.33, "lower_mark_eV": -6.3, "upper_mark_eV": -0.9}}, "states_at_the_fermi_level_per_eV_per_atom": 0.073, "mean_states_per_eV_per_atom_in_ranges_from_the_fermi_level": {"−1.5 to 0 eV": 0.57, "−0.3 to 0 eV": 0.12, "0 to 0.3 eV": 0.097, "0 to 1.5 eV": 0.38}, "shares_at_the_fermi_level_percent": {"Te 5p": 74, "Cu 3d": 10, "Au 5d": 7, "Te 5s": 3, "the rest": 6}, "states_at_the_fermi_level_per_eV_per_atom_of_its_element": {"Cu 3d": 0.043, "Au 5d": 0.032, "Te 5s": 0.004, "Te 5p": 0.081}}, "structure": {"cell": {"a": 8.751, "b": 4.465, "c": 10.121, "beta": 125.91}, "sites": [["Cu", "2e", 0, 0.053, 0.25], ["Au", "2b", 0.5, 0.5, 0], ["Te", "4g", 0.1883, 0.4422, 0.4903], ["Te", "4g", 0.2937, 0.0808, 0.762]], "relaxed_in": "r²SCAN+rVV10", "starting_structure": "a calculated one, made by putting other elements into a structure from the Materials Project or the Crystallography Open Database and relaxing it with the learned potential PET-OMat"}, "ground_state": {"method": "r²SCAN+rVV10", "program": "our DFT code", "energy_above_hull_meV_per_atom": 0, "magnetic_order": "none"}, "notes_on_the_results": {"notes": ["Within 1.5 eV of the Fermi level the density of states, per eV and atom and averaged over about 0.1 eV, is highest (0.79) at −0.85 eV. Within 1.5 eV of the Fermi level it is lowest (0.054) at +0.05 eV."]}, "run_times": {"this_property": ["Our DFT code, r²SCAN+rVV10 single point with density of states (12 atoms, 200 k-points, 960-point k-mesh for the density of states): 55 s on 16 vCPUs (AMD EPYC)."]}}